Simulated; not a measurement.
{"formula": "Cu8SiSe6", "space_group": "Pmn2_1", "property": "electric field gradients and quadrupole couplings", "method": {"name": "r²SCAN", "program": "dft", "known_error": "In our tests on 74 crystals, 83 quadrupole couplings of various elements lay typically 10% from the measured ones, and within 25% four times in five, though small ones can be far off."}, "notes": ["The gradients are for atoms at rest. Vzz is the tensor's principal value of largest size. A coupling is the size of eQVzz/h, for the isotope's tabulated quadrupole moment Q (Stone, IAEA, INDC(NDS)-0833, 2021). A site's number counts its element's sites in the structure's order.", "The remaining notes are on the crystal's structure and ground state.", "r²SCAN puts Cu's and Ag's filled d levels too high, so such a compound's gap is typically 0.6 to 1.1 eV too narrow, and can close."], "structure": {"cell": {"a": 7.23, "b": 7.201, "c": 10.213}, "sites": [["Cu", "2a", 0, 0.0866, 0], ["Cu", "2a", 0, 0.2516, 0.442], ["Cu", "4b", 0.2176, 0.601, 0.8134], ["Cu", "4b", 0.1886, 0.6492, 0.1274], ["Cu", "4b", 0.1868, 0.0032, 0.2069], ["Si", "2a", 0, 0.7547, 0.4762], ["Se", "2a", 0, 0.2838, 0.207], ["Se", "2a", 0, 0.5035, 0.6096], ["Se", "2a", 0, 0.7589, 0.9555], ["Se", "2a", 0, 1.0077, 0.6029], ["Se", "4b", 0.2396, 0.2519, 0.8557]], "relaxed_in": "r²SCAN", "starting_structure": "a measured one from the Crystallography Open Database"}, "values": {"sites": {"Cu1": {"Vzz_1e21_V_per_m2": -2.49, "asymmetry": 0.45, "Vzz_axis": "at 18° to its shortest bond (to Se)", "isotope": "63Cu", "quadrupole_coupling_size_MHz": 13.3, "highest_NQR_line_MHz": 6.86}, "Cu2": {"Vzz_1e21_V_per_m2": 4.77, "asymmetry": 0.75, "Vzz_axis": "along a", "isotope": "63Cu", "quadrupole_coupling_size_MHz": 25.4, "highest_NQR_line_MHz": 13.8}, "Cu3": {"Vzz_1e21_V_per_m2": 2.69, "asymmetry": 0.58, "Vzz_axis": "at 89° to its shortest bond (to Se)", "isotope": "63Cu", "quadrupole_coupling_size_MHz": 14.3, "highest_NQR_line_MHz": 7.54}, "Cu4": {"Vzz_1e21_V_per_m2": 4.6, "asymmetry": 0.59, "Vzz_axis": "at 82° to its shortest bond (to Se)", "isotope": "63Cu", "quadrupole_coupling_size_MHz": 24.5, "highest_NQR_line_MHz": 12.9}, "Cu5": {"Vzz_1e21_V_per_m2": 4.57, "asymmetry": 0.04, "Vzz_axis": "at 71° to its shortest bond (to Se)", "isotope": "63Cu", "quadrupole_coupling_size_MHz": 24.3, "highest_NQR_line_MHz": 12.1}, "Si": {"Vzz_1e21_V_per_m2": 0.84, "asymmetry": 0.47}, "Se1": {"Vzz_1e21_V_per_m2": 10.6, "asymmetry": 0.31}, "Se2": {"Vzz_1e21_V_per_m2": 13.5, "asymmetry": 0.11}, "Se3": {"Vzz_1e21_V_per_m2": 5.05, "asymmetry": 0.05}, "Se4": {"Vzz_1e21_V_per_m2": 16.1, "asymmetry": 0.4}, "Se5": {"Vzz_1e21_V_per_m2": 15.3, "asymmetry": 0.32}}}, "ground_state": {"method": "r²SCAN", "program": "dft", "energy_above_hull_meV_per_atom": 74, "magnetic_order": "none"}, "notes_on_the_results": {"notes": ["By Löwdin's projections, Cu2's d orbitals hold 9.84 electrons, and dxy + dx²−y² − (dxz + dyz)/2 − dz² is −0.03, with z along the axis of Vzz; Cu4's d orbitals hold 9.84 electrons, and dxy + dx²−y² − (dxz + dyz)/2 − dz² is −0.03, with z along the axis of Vzz; Cu5's d orbitals hold 9.83 electrons, and dxy + dx²−y² − (dxz + dyz)/2 − dz² is −0.02, with z along the axis of Vzz. These counts move charge from anions to cations, so they compare only between sites with like neighbours, and to about 0.03 electron. A positive imbalance makes Vzz more positive, but uneven p orbitals, which aren't counted, often outweigh it."]}, "run_times": {"this_property": ["r²SCAN single point with electric field gradients (30 atoms, 72 k-points): 49 s on 16 vCPUs (AMD EPYC).", "r²SCAN single point (30 atoms, 72 k-points): 69 s on 16 vCPUs (AMD EPYC).", "Together these used 31 vCPU-minutes."]}}